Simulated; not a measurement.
{"formula": "Sc2MgCu3", "space_group": "P-3m1", "property": "optical response and colour of a metal", "method": {"name": "r²SCAN", "program": "dft", "known_error": "In our tests on 21 metals, its reflectance near 633 nm missed the measured one by 4 percentage points in the median, but by 19 to 28 in copper, TiN and AuAl₂, and in an earlier test by 38 in VN."}, "notes": ["The spectrum is that of independent particles, without local fields or spin–orbit coupling. The free electrons' damping isn't calculated, but taken as 0.1 eV. The transitions between bands are smeared by 0.1 eV, and their lifetimes, which would smooth peaks and dips, are left out.", "A reflectance is a flat surface's at normal incidence, and the colour is that of its mirror reflection in daylight. They and ε are means over polarisations. The film is free-standing and has that mean ε, and the sunlight is AM1.5G. The sphere is far smaller than the wavelength, and a value for a range is a mean over photon energy. The dip is the lowest clear local minimum from 390 to 750 nm, and its place is only rough.", "r²SCAN puts the filled d bands of Cu too high, so any transitions from them begin too low, in a true metal by some tenths of an eV.", "The lowest plasmon is taken as the first energy at which ε₁ rises through zero with an ε₂ under 2, or under 5 if that zero is sharp. The strongest peak of energy loss can lie far higher. Over 8 eV ε₁ often grazes zero, so the plasmon can be many eV wide, and another zero could have counted. Its energy hasn't been tested against measurement."], "structure": {"cell": {"a": 4.518, "c": 11.095}, "sites": [["Sc", "1a", 0, 0, 0], ["Sc", "1b", 0, 0, 0.5], ["Sc", "2d", "1/3", "2/3", 0.1736], ["Mg", "2d", "1/3", "2/3", 0.6664], ["Cu", "2c", 0, 0, 0.2505], ["Cu", "2d", "1/3", "2/3", 0.4209], ["Cu", "2d", "1/3", "2/3", 0.9214]], "relaxed_in": "r²SCAN", "starting_structure": "a calculated one from the Alexandria database"}, "values": {"unscreened_plasma_energy_of_free_electrons_eV": 4.01, "polarisation_of_plasmon_and_onset": "none, as they are those of the mean ε", "lowest_plasmon_eV": 12.91, "interband_onset_eV": null, "reflectance_percent": {"450 nm": 36, "550 nm": 44, "633 nm": 59, "650 nm": 60}, "permittivity_at_633_nm": {"ε1": -5.8, "ε2": 7.6}, "dip_in_reflectance": {"wavelength_nm": 490, "reflectance_percent": 34}, "interband_ε2": {"0.5 eV": 117, "0.75 eV": 37, "1 eV": 16, "1.25 eV": 11, "1.5 eV": 8.9, "2 eV": 7.1, "3 eV": 8.9, "5 eV": 9.1}, "plasmonic_quality_−ε1/ε2_at_633_nm": 0.76, "colour_CIELAB": {"L*": 73, "a*": 10, "b*": 12, "C*": 16}, "sunlight_absorbed_by_an_opaque_piece_percent": 35, "daylight_through_a_10_nm_film_percent": 51, "width_of_hyperbolic_range_eV": 0.0, "absorption_of_a_small_sphere_in_water_um2_per_um3": {"400 to 700 nm": 29, "700 to 1350 nm": 6.0}, "mean_interband_ε2_from_800_to_2500_nm": 28}, "ground_state": {"method": "r²SCAN", "program": "dft", "energy_above_hull_meV_per_atom": 11, "magnetic_order": "none"}, "notes_on_the_results": {"notes": ["The free electrons' plasma energy is 4.01 eV (4.0 across c and 4.1 along c). The mean ε₁ first rises through zero at 2.44 eV, but with an ε₂ of 6.4 that is too damped to count as a plasmon. The lowest zero that is sharp, or has little loss, is the plasmon at 12.91 eV.", "Up to 8 eV, the mean ε₂ of the transitions between bands has local peaks of 9.1 at 3.3 eV and 10 at 5.3 eV. It is already over 1 at 0.3 eV, the lowest energy that is looked at, so no onset is given. A clear window, in which it stays under 1 just above the plasmon, is looked for only where the plasmon lies under 5 eV.", "At 633 nm, depending on the polarisation, it reflects 57% across c and 62% along c, a contrast of 4 points by the unrounded values.", "Between 0.5 and 5 eV, a small sphere of it in water absorbs with its most prominent peak at 2.22 eV, where its cross-section for each volume is 36 μm² per μm³ and ε is −2.9 + 6.4i for the polarisation that absorbs most. By 5 eV that cross-section has risen further, to 46. The sphere's plasmon needs ε₁ near −3.5 and a small ε₂.", "From 3.64 eV to 4.12 eV, ε₁ is negative for one polarisation and positive for another, and that is the widest of several such stretches. But to count as hyperbolic it has to be larger in size than ε₂ in both, and no such range is 0.05 eV wide. Within that stretch it comes nearest at 4.07 eV, where ε is 0.23 + 7.3i across c and −0.25 + 7.1i along c."]}, "run_times": {"this_property": ["r²SCAN single point with independent-particle optics (12 atoms, 400 k-points, 169 bands, k·p interpolation between the k-points): 2.0 min on 4 vCPUs (AMD EPYC)."]}}